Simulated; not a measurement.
{"formula": "LaPdScTe3", "space_group": "P2_1/m", "property": "Seebeck coefficient against doping and temperature", "of": {"carriers": "holes"}, "method": {"name": "Boltzmann equation at a constant relaxation time, on HSE06's bands with spin–orbit coupling, as our own script fitted them to its levels and r²SCAN's", "program": "The DFT code and BoltzTraP2 26.3.1", "known_error": "In our tests on five undoped semimetals at 300 K, it had the wrong sign in two, and missed the measured coefficients by 8 to 79 μV/K, while it gave another, Fe₂VAl, a false gap of about 1 eV. In later tests with the DFT code on ScAs and WSi₂, whose bands overlap by over 1 eV, it had the right signs, and missed their small coefficients by up to 7 μV/K. Our only test on a doped crystal whose bands overlap by over 0.1 eV in r²SCAN was Cu₃SbSe₄, which is really a semiconductor, and there it missed measured coefficients by up to 370 μV/K."}, "notes": ["BoltzTraP2 interpolated the bands from 440 k-points that symmetry leaves distinct, and misses further points near the edges by about 2 meV.", "Each mass is that of one parabolic band with as many holes and the same conductivity or Seebeck coefficient. Those are of the holes alone, and count the undoped crystal's own among them. The Seebeck mass is null where no such band was found.", "The values without an axis are for grains of all orientations side by side. In so low a symmetry the axes are the conductivity's principal ones, which are found anew at each doping and temperature.", "While one sign of carrier conducts, the coefficient depends on how the relaxation time changes with energy, and not on its length. The second set of values has scattering in proportion to the density of states, which in doped crystals missed measurements by more, nearly always falling short, and sometimes had the wrong sign. Among undoped semimetals it had the measured sign in CoSi, NbP, NbAs, TaAs and ScAs, but on r²SCAN's bands not in Fe₂VAl.", "Doping only moves the Fermi level in the static crystal's bands, which is crude at 10²¹ per cm³. Phonon drag and polarons are left out, and whether the crystal can be so doped or so heated isn't calculated."], "caution": "Some of these results are doubtful; see the notes after them.", "structure": {"cell": {"a": 7.898, "b": 4.207, "c": 10.084, "beta": 104.04}, "sites": [["La", "2e", 0.2209, 0.25, 0.2963], ["Pd", "2e", 0.0835, 0.25, 0.5949], ["Sc", "2e", 0.6898, 0.25, 0.1757], ["Te", "2e", 0.0723, 0.25, 0.8588], ["Te", "2e", 0.579, 0.25, 0.8651], ["Te", "2e", 0.7138, 0.25, 0.459]], "relaxed_in": "r²SCAN+rVV10", "starting_structure": "a calculated one from the Alexandria database"}, "values": {"net_doping_per_cm3": [1e+18, 1e+19, 1e+20, 1e+21], "seebeck_coefficient_microvolt_per_K": {"300 K": [-6, 4, 45, 0], "600 K": [-8, 2, 63, 12], "900 K": [-17, -10, 50, 31]}, "seebeck_coefficient_with_scattering_by_density_of_states_microvolt_per_K": {"300 K": [1, 11, 7, -38], "600 K": [-2, 1, 15, -45], "900 K": [-8, -6, 8, -40]}, "seebeck_coefficient_by_axis_microvolt_per_K": {"best conducting": {"300 K": [24, 33, 47, -4], "600 K": [27, 37, 75, 5], "900 K": [18, 25, 72, 23]}, "second": {"300 K": [-66, -59, 46, 5], "600 K": [-79, -71, 36, 20], "900 K": [-84, -78, -1, 40]}, "third": {"300 K": [26, 30, 34, 18], "600 K": [37, 41, 50, 42], "900 K": [33, 36, 51, 67]}}, "conductivity_over_relaxation_time_1e18_per_ohm_m_s": {"300 K": [4.2, 4.2, 7.2, 24], "600 K": [5.7, 5.7, 7.5, 24], "900 K": [7.7, 7.6, 8.5, 23]}, "conductivity_over_relaxation_time_by_axis_1e18_per_ohm_m_s": {"best conducting": {"300 K": [6.8, 7.1, 14, 47], "600 K": [9.3, 9.5, 15, 46], "900 K": [13, 13, 16, 44]}, "second": {"300 K": [4.2, 3.9, 4.4, 22], "600 K": [5.9, 5.7, 5.2, 21], "900 K": [8.2, 7.9, 7.0, 20]}, "third": {"300 K": [1.6, 1.7, 3.0, 4.5], "600 K": [1.9, 2.0, 2.8, 5.0], "900 K": [2.2, 2.3, 2.8, 5.5]}}, "undoped_seebeck_coefficient_microvolt_per_K": {"300 K": -7, "600 K": -9, "900 K": -18}, "undoped_seebeck_coefficient_with_scattering_by_density_of_states_microvolt_per_K": {"300 K": 0, "600 K": -3, "900 K": -8}, "undoped_seebeck_coefficient_by_axis_microvolt_per_K": {"best conducting": {"300 K": 23, "600 K": 26, "900 K": 17}, "second": {"300 K": -66, "600 K": -79, "900 K": -85}, "third": {"300 K": 25, "600 K": 36, "900 K": 32}}, "undoped_conductivity_over_relaxation_time_1e18_per_ohm_m_s": {"300 K": 4.2, "600 K": 5.7, "900 K": 7.7}, "undoped_conductivity_over_relaxation_time_by_axis_1e18_per_ohm_m_s": {"best conducting": {"300 K": 6.8, "600 K": 9.3, "900 K": 13}, "second": {"300 K": 4.3, "600 K": 6.0, "900 K": 8.2}, "third": {"300 K": 1.6, "600 K": 1.9, "900 K": 2.2}}, "undoped_carriers_of_each_sign_per_cm3": {"300 K": 2.3e+19, "600 K": 3.7e+19, "900 K": 5.9e+19}, "fermi_level_below_the_valence_band_top_eV": {"300 K": [0.08, 0.09, 0.19, 0.58], "600 K": [0.08, 0.09, 0.18, 0.57], "900 K": [0.08, 0.09, 0.17, 0.54]}, "conductivity_mass_in_electron_masses": {"300 K": [0.31, 0.31, 0.39, 1.2], "600 K": [0.37, 0.37, 0.44, 1.2], "900 K": [0.45, 0.45, 0.51, 1.2]}, "seebeck_mass_in_electron_masses": {"300 K": [0.35, 0.35, 0.35, null], "600 K": [0.37, 0.37, 0.39, 0.2], "900 K": [0.39, 0.39, 0.4, 0.36]}, "highest_power_factor_over_relaxation_time_1e10_W_per_m_K2_s": {"300 K": 1.7, "600 K": 4.6, "900 K": 6.0}, "doping_at_that_power_factor_per_cm3": {"300 K": 2e+20, "600 K": 2e+20, "900 K": 3e+20}, "seebeck_coefficient_at_that_power_factor_microvolt_per_K": {"300 K": 38, "600 K": 63, "900 K": 67}, "overlap_of_these_bands_eV": 0.12}, "ground_state": {"method": "r²SCAN+rVV10", "program": "dft", "energy_above_hull_meV_per_atom": 7, "magnetic_order": "none"}, "notes_on_the_results": {"notes": ["The bands are r²SCAN's, corrected by a fit to HSE06's own levels at 48 k-points. Near the edges the fit misses a point that is left out of it by about 18 meV, on average.", "The bands have an overlap of 0.12 eV, against an overlap of 0.18 eV in r²SCAN with spin–orbit coupling. A narrow gap or an overlap can change much with the method, and these results with it. HSE06 was made self-consistent on a thin k-mesh, which can widen a narrow gap by about 0.05 eV. HSE06 places f bands only roughly, so these results would be unreliable if the narrow f bands of La lay near a band edge, which this calculation doesn't tell.", "Within 0.3 eV of their top, the valence bands have maxima at Γ (one valley). Near the conduction band's bottom the fit misses one of HSE06's own levels by 53 meV.", "If the real crystal has a gap, even HSE06 may leave it too narrow or closed, since the structure was relaxed without one, which can move the bonds that set it.", "The undoped crystal's own electrons and holes change the coefficient by 10 μV/K or more up to 10¹⁹ per cm³ at 300 K, up to 10²⁰ at 600 K and up to 10²⁰ at 900 K, and the second set's often at heavier doping and lower temperature too. Those values, of which some even have their sign reversed, hang on the overlap, and on giving electrons and holes the same relaxation time.", "The undoped values hang on the overlap, and the coefficient above all on the assumption that electrons and holes have the same relaxation time.", "The highest power factor is sought among the dopings of 10¹⁷ to 10²¹ per cm³ that give the coefficient the carriers' own sign, and leave the Fermi level within 0.5 eV of the overlap. At 300, 600 and 900 K its coefficient is under 100 μV/K in size, so the carriers' own conduction of heat would leave a poor thermoelectric.", "The remaining notes are on the crystal's structure and ground state.", "The ground state's bands, in r²SCAN+rVV10, touch or overlap only slightly, and that functional can close a real gap."]}, "run_times": {"this_property": ["r²SCAN single point (12 atoms, 30 k-points): 16 s on 4 vCPUs (Intel Xeon).", "r²SCAN single point (12 atoms, 280 k-points): 10 s on 16 vCPUs (AMD EPYC).", "r²SCAN single point with band energies, 3 runs (12 atoms, 140 k-points): from 12 s (bands at 20 k-points) to 29 s (bands at 222 k-points) on 16 vCPUs (Intel Xeon), summing to 54 s.", "r²SCAN+SOC single point with band energies, 11 runs (12 atoms, 168 k-points): from 45 s (bands at 69 k-points) to 2.5 min (bands at 70 k-points) on 16 vCPUs, summing to 18 min.", "Gaussian-process model of a hybrid's correction to the bands, 4 runs: 1 to 2 s each on 4 vCPUs (AMD EPYC), summing to 6 s.", "HSE06+SOC single point with band energies, 4 runs (12 atoms, 12 k-points, light settings): from 84 s (bands at 9 k-points) to 2.4 min (bands at 12 k-points) on 32 vCPUs (Intel Xeon), summing to 7.0 min.", "BoltzTraP2, band interpolation and Boltzmann transport (12 atoms, 8 bands, 440 irreducible k-points): 15 s on 4 vCPUs (AMD EPYC).", "BoltzTraP2, band interpolation and search for valleys (12 atoms, 8 bands, 440 irreducible k-points): 11 s on 4 vCPUs (AMD EPYC).", "Together these used 9.0 vCPU-hours."]}}